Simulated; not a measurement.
{"formula": "Cs4USe5", "space_group": "I4", "property": "phonon spectrum", "method": {"name": "harmonic phonons by finite displacements in r²SCAN+rVV10", "program": "The DFT code for the forces and phonopy 4.13 for the dynamical matrices, with our own scripts for the force constants, their interpolation and the sums", "known_error": "In our tests of r²SCAN on insulators without moments, the highest optical frequency at Γ, without any longitudinal shift, was typically 1.3% from the measured one (91 crystals) and the entropy at 298 K 1.2% (62), with nine in ten within about 6 and 4%, but one soft polar mode was 30% too low. Those tests had phonopy's usual interpolation, and not this one, which hasn't been tested against measurement. It's least sure for the softest sound waves, which it can make too stiff or too soft, and so for the displacements, above all in layers, chains or molecules."}, "notes": ["The force constants are from frozen waves at 4 distinct wavevectors, on a superlattice that is at least 13 Å across.", "The LO–TO splitting is from Born charges and ε∞ found by perturbation theory with r²SCAN.", "The optical frequencies at Γ are without the shift of the longitudinal modes.", "The sums over the modes are given whether or not the crystal survives to each temperature, and leave out anharmonicity and thermal expansion.", "An instability between the calculated wavevectors could be missed, as could a weak one to a uniform strain.", "The Debye temperature is that of a Debye spectrum with the same mean frequency, and can lie far from the usual one, which rests on the sound waves.", "Wavevectors q are in the reciprocal axes of the conventional cell. After ≡ comes the shortest equivalent one.", "The vibrations are calculated without spin–orbit coupling, which can shift them with such heavy atoms.", "The remaining notes are on the crystal's structure and ground state.", "With spin–orbit coupling a gap in r²SCAN+rVV10 is usually too narrow, so it needn't be nearer the real one than the gap without."], "caution": "The crystal's structure or ground state is in some doubt; see the notes after the results.", "values": {"has_imaginary_modes": false, "highest_frequency_cm-1": 235, "optical_frequencies_at_gamma_cm-1": [27, 36, 36, 45, 51, 51, 56, 60, 66, 71, 72, 72, 87, 89, 92, 92, 101, 104, 104, 114, 114, 115, 165, 195, 213, 214, 214], "highest_longitudinal_frequency_at_gamma_cm-1": 235, "frequencies_at_zone_boundary_cm-1": {"q = (1/2, 1/2, 0)": [14, 23, 24, 26, 38, 41, 41, 46, 48, 53, 62, 65, 68, 74, 75, 84, 88, 91, 92, 101, 105, 109, 112, 115, 117, 170, 197, 213, 214, 232], "q = (1/2, 0, 1/2)": [20, 27, 34, 40, 46, 49, 50, 54, 56, 57, 62, 65, 68, 73, 77, 79, 81, 82, 83, 96, 108, 109, 113, 115, 116, 165, 199, 215, 219, 224], "q = (0, 0, 1) ≡ (1, 0, 0)": [22, 23, 23, 27, 37, 37, 40, 47, 47, 47, 64, 68, 68, 70, 74, 88, 88, 91, 91, 102, 109, 109, 112, 112, 116, 172, 200, 213, 224, 224]}, "dispersion_cm-1": {"(ζ, 0, 0)": {"ζ = 0": [0, 0, 0, 27, 36, 36, 45, 51, 53, 56, 60, 66, 71, 72, 82, 87, 89, 92, 93, 101, 104, 105, 114, 115, 116, 165, 195, 213, 214, 235], "ζ = 1/2*": [15, 20, 23, 30, 33, 35, 45, 47, 49, 55, 60, 64, 70, 74, 78, 83, 88, 92, 93, 101, 107, 107, 113, 114, 117, 169, 197, 213, 218, 230], "ζ = 1": [22, 23, 23, 27, 37, 37, 40, 47, 47, 47, 64, 68, 68, 70, 74, 88, 88, 91, 91, 102, 109, 109, 112, 112, 116, 172, 200, 213, 224, 224]}, "(ζ, ζ, 0)": {"ζ = 0": [0, 0, 0, 27, 36, 36, 45, 51, 53, 56, 60, 66, 71, 72, 82, 87, 89, 92, 93, 101, 104, 105, 114, 115, 116, 165, 195, 213, 214, 235], "ζ = 1/4*": [10, 15, 23, 27, 32, 38, 46, 48, 51, 54, 62, 62, 72, 73, 81, 83, 89, 92, 92, 101, 105, 107, 113, 114, 117, 168, 196, 213, 214, 234], "ζ = 1/2": [14, 23, 24, 26, 38, 41, 41, 46, 48, 53, 62, 65, 68, 74, 75, 84, 88, 91, 92, 101, 105, 109, 112, 115, 117, 170, 197, 213, 214, 232]}, "(0, 0, ζ)": {"ζ = 0": [0, 0, 0, 27, 36, 36, 45, 51, 51, 56, 61, 66, 72, 72, 74, 87, 89, 92, 92, 104, 104, 110, 114, 114, 115, 165, 205, 214, 214, 219], "ζ = 1/2*": [21, 23, 24, 46, 46, 49, 51, 53, 55, 57, 62, 67, 71, 71, 72, 80, 80, 83, 88, 99, 106, 109, 112, 115, 116, 164, 202, 216, 216, 224], "ζ = 1": [22, 23, 23, 27, 37, 37, 40, 47, 47, 47, 64, 68, 68, 70, 74, 88, 88, 91, 91, 102, 109, 109, 112, 112, 116, 172, 200, 213, 224, 224]}}, "density_of_states": {"bin_width_cm-1": 20, "percent_of_modes": [2, 13, 19, 16, 14, 18, 0, 0, 3, 3, 7, 4]}, "mean_frequency_cm-1": 92, "mean_frequency_by_element_cm-1": {"Cs": 58, "U": 117, "Se": 114}, "debye_temperature_of_the_mean_frequency_K": 177, "widest_gap_cm-1": 46, "branch_groups": [{"branches": 25, "range_cm-1": [0, 118], "kinetic_energy_percent": {"Cs": 48, "Se": 45}}, {"branches": 1, "range_cm-1": [164, 172], "kinetic_energy_percent": {"Se": 100}}, {"branches": 1, "range_cm-1": [195, 205], "kinetic_energy_percent": {"Se": 85, "U": 15}}, {"branches": 3, "range_cm-1": [213, 235], "kinetic_energy_percent": {"Se": 66, "U": 34}}], "zero_point_energy_meV_per_atom": 17.1, "vibrational_free_energy_meV_per_atom": {"50 K": 15, "100 K": 5, "200 K": -30, "298 K": -77, "600 K": -264, "1000 K": -573}, "vibrational_entropy_J_per_K_mol_atoms": {"50 K": 12.3, "100 K": 25.0, "200 K": 40.7, "298 K": 50.3, "600 K": 67.6, "1000 K": 80.3}, "isochoric_heat_capacity_J_per_K_mol_atoms": {"50 K": 15.2, "100 K": 21.0, "200 K": 23.8, "298 K": 24.4, "600 K": 24.8, "1000 K": 24.9}, "isochoric_specific_heat_at_298_K_J_per_g_K": 0.209, "mean_on_site_force_constant_N_per_m": {"Cs": 31, "U": 290, "Se": 76}, "rms_displacement_along_one_axis_at_298_K_Å": {"Cs": 0.172, "U": 0.141, "Se": 0.162}, "rms_displacement_along_one_axis_at_0_K_Å": {"Cs": 0.051, "U": 0.036, "Se": 0.052}, "rms_displacement_by_axis_at_298_K_Å": {"Cs": {"c": 0.183, "perpendicular to c": 0.167}, "U": {"c": 0.173, "perpendicular to c": 0.122}, "Se": {"c": 0.192, "perpendicular to c": 0.145}}}, "structure": {"cell": {"a": 10.685, "c": 6.951}, "sites": [["Cs", "8c", 0.0788, 0.3116, 0], ["U", "2a", 0, 0, 0.468], ["Se", "2a", 0, 0, 0.0905], ["Se", "8c", 0.0886, 0.2304, 0.5026]], "relaxed_in": "r²SCAN+rVV10", "starting_structure": "a calculated one from the Open Quantum Materials Database"}, "ground_state": {"method": "r²SCAN+rVV10", "program": "dft", "energy_above_hull_meV_per_atom": 76, "magnetic_order": "none"}, "notes_on_the_results": {"notes": ["For the interpolation, each force constant, apart from the dipoles' part, which is summed by Ewald's method, is shared among its pair's periodic images, with weights that fall as the seventh power of their distance, and the shares are then adjusted to meet Born and Huang's conditions of rotational invariance and zero stress. That leaves the modes at the superlattice's own wavevectors as they were calculated.", "The zone's boundary is listed only where a wave doubles the cell. The softest mode there has 48% of its kinetic energy on Cs, 38% on Se and 14% on U, and moves the atoms mostly along c.", "The dispersion's lines are in the reciprocal axes of the conventional cell, and run from Γ up to the wave that doubles the primitive cell. A point with * is interpolated, which is least sure for the lowest branches, and can make a real mode imaginary, or an imaginary one real. At ζ = 0 the longitudinal modes have their shift for that direction.", "The remaining notes are on the crystal's structure and ground state.", "Another structure of this formula, one built by analogy with a form of K₄UO₅, in space group P-1, lies 54 meV per atom below the crystal.", "At its size, the gap in r²SCAN+rVV10 is typically 20 to 40% too narrow, by our tests, and can be under half the real one."]}, "run_times": {"this_property": ["r²SCAN+rVV10 single point, 72 runs: from 10 s (10 atoms, 128 k-points) to 2.7 min (20 atoms, 64 k-points) on 16 vCPUs, summing to 69 min.", "r²SCAN DFPT permittivity and Born charges with their ground state (10 atoms, 81 k-points, 160-point k-mesh for the field's response in a reduced basis): 2.9 min on 16 vCPUs (AMD EPYC).", "phonopy, phonon spectrum and thermal properties from given force constants (10 atoms): 2 s on 4 vCPUs (Intel Xeon).", "phonopy, phonon spectrum and thermal properties from given force constants (10 atoms): 14 s on 1 vCPU (Intel Xeon).", "phonopy, phonon density of states from given force constants (10 atoms): 5 s on 1 vCPU (Intel Xeon).", "phonopy, phonon dispersion from given force constants (10 atoms): 1 s on 1 vCPU (Intel Xeon).", "Together these used 19 vCPU-hours."]}}